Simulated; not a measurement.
{"material": "amorphous SiO₂/largely crystalline HfO₂ with an oxide layer of 50% Al and 50% Mg, at 3.6×10¹⁴ cations/cm²", "family": "thinner and thicker dipole layers between amorphous silica and largely crystalline hafnia", "design": {"dopant": "Mg", "codopant": "Al", "share": 50, "cations": 4}, "added_cations_1e14_per_cm2": {"Al": 1.81, "Mg": 1.81}, "method": "Learned potentials made this structure. NEP89 quenched the two films, and PET-MAD relaxed them, and then, with every mass set to 25 u, melted the middle of the stack at 5000 K, held it at 3200 K for 4.5 ps, cooled it to 1400 K in 9 ps and then to 100 K, and relaxed it. r²SCAN at 500 eV (PAW, Γ point, dipole correction) then relaxed it for up to 12 steps, towards 0.12 eV/Å. Atoms tagged 0 stayed where the potentials put them, and those tagged 2 moved as one body. The undoped stacks' and crystalline oxides' values were calculated beforehand in the DFT code, with the same PAW files. A threshold shift is the vacuum step of a blank, which is the same stack with a layer of HfO₂, less this stack's. The blank's layer has as many cations as this one. What HSE06 adds to the blank is taken from a blank with eight. No cell was tested for whether bonds still join the silica to the hafnia.", "check_against_measurements": "At this dose the method failed its check. With La, Al and Y, mean shifts from the blank were 0.165 V off, where predicting no shift gives 0.166, though the three came out in the measured order. From the stack with no layer, which wasn't the check's zero, they were 0.05 V off. The measured values were interpolated or scaled from other doses, and the other elements and quantities are unchecked at this one. Measured with Al alone, in other stacks: +40 mV for each 10¹⁴/cm² (Suarez-Segovia et al., IEEE Electron Device Letters), and +0.12 V for 0.56 nm of its oxide (Zheng et al., IEEE Transactions on Electron Devices, 2022). Measured with Mg alone, in other stacks: −0.2 V (Ritzenthaler et al., ICICDT 2015) and −0.5 V (Sato et al., VLSI Symposium 2008), both at unknown doses.", "limits": "There is no silicon channel, gate metal or fixed charge, and the layer was put at the interface by hand. The potentials have no explicit long-range electrostatics. PET-MAD's energies favour large dipoles more than r²SCAN's do, so it probably exaggerates differences between layers. The slab's free faces can set its gap. The melt's height is fixed by an assumed volume for each oxide, which the added thickness mostly repeats.", "note": "This is one small glass. Its step scatters from glass to glass by 0.6 to 1.2 V, depending on the layer, so only the mean of many is a prediction. A state's shares are as the DFT code divides it among the atoms, and another division would give other shares.", "zero_of_the_shifts": "The blank only adds HfO₂ to HfO₂, which should shift nothing, yet its vacuum step lies 0.21 ± 0.05 V from that of the stack with no layer, for an unknown cause. So the zero of these shifts is unsure by about that much, and those from the blank were mostly more negative than the measured ones. This layer's mean shift is negative from the blank and positive from the stack with no layer, so the calculation doesn't show which way it moves a threshold.", "threshold_shift_of_all_cells_V": {"mean": -0.054, "standard_error": 0.075, "cells": 126, "mean_from_the_stack_with_no_layer": 0.156}, "r2SCAN": {"vacuum_step_hafnia_less_silica_eV": -0.195, "slab_gap_eV": 2.929, "highest_filled_state_shares": {"O": 0.95, "Si": 0.01, "Hf": 0.04, "Al": 0.0, "Mg": 0.0}, "lowest_empty_state_shares": {"O": 0.51, "Si": 0.49, "Hf": 0.0, "Al": 0.0, "Mg": 0.0}, "threshold_shift_V": -0.613, "largest_force_left_eV_per_angstrom": 0.244, "dopants": {"Al": {"effective_coordination_number": 4.38, "oxygen_bond_angstrom": 1.798, "share_of_its_oxygens_on_Si": 0.75, "share_of_its_oxygens_on_Hf": 0.5}, "Mg": {"effective_coordination_number": 4.03, "oxygen_bond_angstrom": 2.01, "share_of_its_oxygens_on_Si": 0.29, "share_of_its_oxygens_on_Hf": 1.0}}, "Si_O_Si_bridges": 41, "oxygens_on_one_Si": 13, "O_O_bonds": 0}, "HSE06_on_that_structure": {"vacuum_step_hafnia_less_silica_eV": -0.294, "slab_gap_eV": 4.013}, "structure_from_the_learned_potentials": {"cell_angstrom": [10.5, 10.5, 27.0], "elements": "O Si Si O O Si Si O O Si O O Si O O O O O Si O O O O O O O O O Si O O Si O O O Si Si O O O Si O O O Si O O Si O O Si Si Si O Si O O O O Si O O Si Si Si O Si Si O O O O Hf Hf O Hf Hf O O O Hf Hf O O O O O O O O O O Hf O O O Hf Hf Hf O O O O O O Hf O Hf O O O O O O O O O Hf Hf Hf O O O Hf O O O Hf O O Hf Hf Hf O O Hf O O Hf O O Hf O Hf O O Al Al O O O Mg Mg", "tags": "100010111110100100110000101010101110111100001000010111000110101000100110121112112212122212122221121221112221121211222221211111121211212222111122111111111", "positions_angstrom": [[10.177, 0.062, 9.791], [2.773, 7.508, 5.934], [5.548, 6.995, 6.738], [3.584, 1.217, 7.679], [2.327, 2.165, 10.122], [3.217, 6.475, 8.445], [10.184, 5.22, 10.486], [0.975, 2.729, 15.501], [6.217, 0.117, 14.329], [5.423, 9.657, 13.306], [7.619, 2.588, 9.137], [2.497, 7.604, 7.534], [2.784, 8.275, 13.656], [8.548, 8.969, 5.776], [0.393, 4.509, 6.513], [10.312, 9.507, 12.42], [6.854, 7.806, 7.25], [10.115, 5.268, 8.876], [3.53, 1.878, 9.158], [5.825, 10.147, 11.758], [9.142, 8.653, 8.347], [6.147, 5.694, 5.977], [2.276, 0.732, 5.547], [8.913, 0.657, 7.314], [0.195, 3.676, 10.661], [10.33, 0.14, 5.169], [0.471, 1.346, 11.835], [8.212, 4.478, 7.22], [9.934, 0.195, 11.416], [4.796, 1.503, 5.397], [8.832, 5.663, 11.142], [2.027, 4.667, 6.467], [3.057, 6.799, 9.98], [7.83, 8.468, 11.187], [4.966, 2.193, 9.691], [0.05, 9.358, 8.767], [6.144, 3.287, 9.246], [3.766, 9.602, 13.582], [5.922, 8.148, 13.489], [2.389, 8.051, 12.086], [6.69, 4.342, 6.677], [7.545, 0.778, 5.053], [4.416, 7.71, 5.782], [2.776, 3.269, 6.057], [7.28, 9.969, 11.022], [5.593, 3.934, 7.82], [2.401, 5.958, 5.499], [9.656, 5.201, 7.329], [9.346, 6.672, 6.718], [8.375, 0.526, 11.674], [8.824, 0.057, 5.782], [1.183, 2.683, 11.392], [1.768, 7.418, 10.758], [0.982, 8.406, 9.72], [1.202, 10.078, 5.874], [2.55, 5.073, 7.955], [4.798, 6.534, 8.099], [0.841, 6.163, 11.107], [6.063, 4.393, 10.372], [6.364, 1.635, 5.81], [1.076, 5.282, 16.406], [6.475, 1.238, 7.392], [5.864, 4.631, 11.966], [3.366, 1.736, 6.164], [7.773, 1.135, 8.376], [0.888, 9.844, 7.465], [2.04, 3.157, 14.361], [8.456, 7.984, 7.042], [6.737, 3.186, 5.565], [3.296, 2.106, 14.404], [7.297, 10.498, 9.447], [1.851, 8.677, 5.281], [4.712, 3.122, 17.876], [4.658, 2.278, 21.521], [4.424, 5.13, 12.579], [6.355, 0.672, 16.215], [9.679, 5.831, 16.757], [2.907, 1.129, 21.945], [7.889, 7.005, 16.939], [5.496, 2.428, 15.871], [2.905, 10.195, 20.418], [6.41, 10.194, 20.416], [8.182, 1.485, 16.46], [4.657, 3.53, 19.939], [2.643, 7.748, 17.211], [6.41, 8.821, 21.886], [9.908, 8.82, 21.897], [8.168, 8.782, 19.934], [6.324, 1.931, 18.169], [2.905, 6.382, 21.946], [6.535, 9.601, 17.868], [4.658, 0.806, 20.13], [9.905, 4.94, 20.422], [8.157, 6.058, 20.126], [6.408, 1.129, 21.944], [4.476, 10.262, 16.403], [8.441, 8.829, 17.599], [4.657, 7.528, 21.518], [3.062, 5.95, 16.346], [1.149, 8.782, 19.934], [8.16, 3.532, 19.937], [9.889, 10.076, 18.299], [2.905, 9.99, 18.414], [2.858, 4.821, 18.252], [1.156, 0.809, 20.129], [2.904, 4.941, 20.424], [4.656, 6.056, 20.131], [6.421, 5.675, 16.598], [6.406, 4.554, 18.3], [6.409, 3.57, 21.892], [10.114, 2.36, 17.887], [8.159, 0.809, 20.126], [10.251, 7.651, 17.404], [5.946, 5.456, 14.693], [1.156, 3.531, 19.942], [2.903, 8.821, 21.886], [6.407, 6.38, 21.945], [8.159, 2.276, 21.52], [6.407, 4.942, 20.421], [4.809, 3.64, 14.418], [4.658, 8.781, 19.934], [2.849, 4.533, 14.72], [8.93, 9.513, 15.757], [1.255, 3.487, 17.644], [6.09, 3.311, 12.87], [9.888, 4.809, 18.353], [9.014, 7.204, 13.61], [8.159, 7.528, 21.517], [4.579, 4.558, 16.455], [9.903, 3.568, 21.896], [8.144, 2.993, 17.83], [9.986, 8.743, 14.176], [1.154, 7.529, 21.519], [8.191, 4.442, 16.358], [9.904, 6.376, 21.946], [9.908, 10.19, 20.42], [9.907, 1.125, 21.947], [1.155, 6.057, 20.131], [1.208, 9.084, 17.738], [5.004, 7.04, 17.002], [2.904, 2.273, 17.499], [4.465, 8.831, 17.741], [2.907, 3.571, 21.897], [1.156, 2.275, 21.524], [1.189, 10.396, 16.271], [3.631, 7.063, 14.375], [5.22, 6.562, 13.499], [8.101, 6.958, 12.076], [6.607, 6.047, 12.286], [1.713, 3.326, 12.751], [1.388, 8.296, 14.483], [2.878, 0.883, 15.995], [10.038, 0.903, 16.535]]}, "structure_after_r2SCAN": {"cell_angstrom": [10.5, 10.5, 27.0], "elements": "O Si Si O O Si Si O O Si O O Si O O O O O Si O O O O O O O O O Si O O Si O O O Si Si O O O Si O O O Si O O Si O O Si Si Si O Si O O O O Si O O Si Si Si O Si Si O O O O Hf Hf O Hf Hf O O O Hf Hf O O O O O O O O O O Hf O O O Hf Hf Hf O O O O O O Hf O Hf O O O O O O O O O Hf Hf Hf O O O Hf O O O Hf O O Hf Hf Hf O O Hf O O Hf O O Hf O Hf O O Al Al O O O Mg Mg", "tags": "100010111110100100110000101010101110111100001000010111000110101000100110121112112212122212122221121221112221121211222221211111121211212222111122111111111", "positions_angstrom": [[10.263, 0.056, 9.816], [2.773, 7.508, 5.934], [5.548, 6.995, 6.738], [3.584, 1.217, 7.679], [2.328, 2.224, 10.042], [3.217, 6.475, 8.445], [10.233, 5.229, 10.492], [1.087, 3.023, 15.25], [6.308, 0.463, 13.983], [5.509, 9.861, 13.146], [7.639, 2.581, 9.131], [2.497, 7.604, 7.534], [2.858, 8.508, 13.464], [8.548, 8.969, 5.776], [0.393, 4.509, 6.513], [10.3, 9.605, 12.501], [6.854, 7.806, 7.25], [10.115, 5.268, 8.876], [3.567, 1.908, 9.142], [5.886, 10.174, 11.56], [9.142, 8.653, 8.347], [6.147, 5.694, 5.977], [2.276, 0.732, 5.547], [8.913, 0.657, 7.314], [0.132, 3.653, 10.623], [10.33, 0.14, 5.169], [0.56, 1.393, 11.84], [8.212, 4.478, 7.22], [9.992, 0.253, 11.439], [4.796, 1.503, 5.397], [8.958, 5.734, 11.248], [2.027, 4.667, 6.467], [3.1, 6.819, 9.972], [8.041, 8.576, 11.204], [4.976, 2.275, 9.706], [0.05, 9.358, 8.767], [6.186, 3.322, 9.235], [3.855, 9.812, 13.352], [6.037, 8.387, 13.477], [2.385, 8.261, 11.925], [6.69, 4.342, 6.677], [7.545, 0.778, 5.053], [4.416, 7.71, 5.782], [2.776, 3.269, 6.057], [7.391, 10.021, 10.97], [5.593, 3.934, 7.82], [2.401, 5.958, 5.499], [9.656, 5.201, 7.329], [9.346, 6.672, 6.718], [8.432, 0.65, 11.583], [8.824, 0.057, 5.782], [1.22, 2.725, 11.302], [1.789, 7.427, 10.709], [0.949, 8.326, 9.649], [1.202, 10.078, 5.874], [2.55, 5.073, 7.955], [4.798, 6.534, 8.099], [0.951, 6.118, 11.084], [6.216, 4.548, 10.219], [6.364, 1.635, 5.81], [1.263, 5.62, 16.064], [6.475, 1.238, 7.392], [6.03, 4.869, 11.794], [3.366, 1.736, 6.164], [7.773, 1.135, 8.376], [0.888, 9.844, 7.465], [2.209, 3.383, 14.142], [8.456, 7.984, 7.042], [6.737, 3.186, 5.565], [3.453, 2.327, 14.2], [7.363, 10.461, 9.386], [1.851, 8.677, 5.281], [4.995, 3.332, 17.549], [4.873, 2.633, 21.152], [4.561, 5.318, 12.359], [6.738, 0.893, 15.864], [9.837, 6.152, 16.251], [3.122, 1.485, 21.576], [8.104, 7.225, 16.934], [5.725, 2.649, 15.603], [3.12, 10.551, 20.049], [6.625, 10.549, 20.047], [8.446, 1.984, 15.983], [4.873, 3.886, 19.571], [2.843, 8.056, 16.925], [6.625, 9.176, 21.517], [10.123, 9.175, 21.529], [8.384, 9.138, 19.566], [6.64, 2.193, 17.842], [3.121, 6.737, 21.578], [6.726, 9.947, 17.637], [4.873, 1.162, 19.762], [10.12, 5.295, 20.053], [8.372, 6.414, 19.758], [6.624, 1.484, 21.576], [4.767, 10.555, 16.075], [8.572, 9.111, 17.367], [4.872, 7.884, 21.149], [3.247, 6.236, 16.067], [1.365, 9.138, 19.566], [8.375, 3.888, 19.569], [10.093, 10.316, 17.943], [3.08, 10.36, 17.998], [3.007, 5.215, 17.924], [1.372, 1.165, 19.76], [3.119, 5.297, 20.056], [4.871, 6.411, 19.763], [6.605, 5.99, 16.294], [6.638, 4.824, 17.944], [6.624, 3.926, 21.524], [10.312, 2.716, 17.62], [8.375, 1.165, 19.757], [10.406, 8.155, 16.448], [6.094, 5.71, 14.416], [1.372, 3.886, 19.573], [3.118, 9.177, 21.517], [6.622, 6.736, 21.576], [8.375, 2.632, 21.151], [6.622, 5.298, 20.053], [4.991, 3.855, 14.209], [4.874, 9.136, 19.566], [3.025, 4.746, 14.492], [8.633, 9.912, 15.491], [1.446, 3.869, 17.366], [6.317, 3.564, 12.69], [10.088, 5.235, 17.949], [9.123, 7.316, 13.751], [8.374, 7.884, 21.149], [4.791, 4.828, 16.201], [10.118, 3.924, 21.527], [8.365, 3.364, 17.46], [10.069, 8.924, 14.326], [1.369, 7.885, 21.15], [8.381, 4.79, 15.933], [10.119, 6.732, 21.578], [10.123, 10.546, 20.051], [10.122, 1.481, 21.578], [1.37, 6.412, 19.762], [1.394, 9.418, 17.346], [5.213, 7.372, 16.648], [3.109, 2.632, 17.206], [4.663, 9.149, 17.407], [3.122, 3.926, 21.528], [1.372, 2.631, 21.155], [1.312, 10.732, 15.881], [3.734, 7.274, 14.097], [5.318, 6.806, 13.262], [8.277, 7.093, 12.129], [6.684, 6.346, 12.053], [1.857, 3.481, 12.542], [1.537, 8.547, 14.359], [3.124, 1.134, 15.804], [10.326, 1.484, 16.082]]}, "run_times": ["melt and quench of 2 cells with the learned potential PET-MAD, 64 runs (153 atoms): 1,910 to 5,342 s each on 4 vCPUs (AMD EPYC, Intel Xeon).", "r²SCAN relaxation, 128 runs (153 atoms): 105 to 599 s each on 16 vCPUs (AMD EPYC, Intel Xeon).", "HSE06 single point, 3 runs (153 atoms): 315 to 392 s each on 16 vCPUs (AMD EPYC)."]}